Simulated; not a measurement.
{"formula": "AgAuZn2", "space_group": "P4/mmm", "property": "Mössbauer parameters", "of": {"nucleus": "197Au"}, "method": {"name": "r²SCAN", "program": "dft", "known_error": "Those of linear gold(I) were 11 to 38% too small, and those of square-planar gold(III) up to 1.9 mm/s off, most of all where the measured one is near zero."}, "notes": ["Spin–orbit coupling is left out, which can move the gradients at and beside Au. In our tests it moved some heavy elements' by next to nothing, and Bi's in Bi₂Se₃ by over half."], "values": {"sites": {"Au": {"isomer_shift_mm_per_s": null, "quadrupole_splitting_mm_per_s": 0.75, "Vzz_1e21_V_per_m2": 7.1, "asymmetry": 0, "Vzz_axis": "along c"}}}, "structure": {"cell": {"a": 4.288, "c": 3.382}, "sites": [["Ag", "1a", 0, 0, 0], ["Au", "1c", 0.5, 0.5, 0], ["Zn", "2e", 0, 0.5, 0.5]], "relaxed_in": "r²SCAN", "starting_structure": "a calculated one from the Open Quantum Materials Database"}, "ground_state": {"method": "r²SCAN", "program": "dft", "energy_above_hull_meV_per_atom": 19, "magnetic_order": "none"}, "notes_on_the_results": {"notes": ["The parameters are for atoms at rest. Velocities are for the γ ray of 77.3 keV. The splitting has the sign of eQVzz, for the ground level's tabulated quadrupole moment Q of +547 mb (Stone, IAEA, INDC(NDS)-0833, 2021).", "At Au the isomer shift comes out as +2.30 mm/s.", "By Löwdin's projections in the DFT code, Au's d orbitals hold 9.78 electrons, and dxy + dx²−y² − (dxz + dyz)/2 − dz² is 0.00, with z along the axis of Vzz. These counts move charge from anions to cations, so they compare only between sites with like neighbours, and to about 0.03 electron. A positive imbalance makes Vzz more positive, but uneven p orbitals, which aren't counted, often outweigh it.", "The isomer shift is against a source in Pt, from the density at the nucleus by a straight line that is fitted to the measured shifts of 12 sites. It misses those by nearly a fifth of their range, so the shift isn't given as a value.", "The remaining notes are on the crystal's structure and ground state.", "The crystal lies 19 meV per atom above another structure of this formula, a measured one (COD 2310025) in space group Fm-3m."]}, "run_times": {"this_property": ["r²SCAN single point with electric field gradients (4 atoms, 15,548 k-points): 90 s on 4 vCPUs (Intel Xeon).", "r²SCAN single point with electric field gradients on a coarser k-mesh as a check (4 atoms, 6,272 k-points): 33 s on 4 vCPUs (Intel Xeon).", "r²SCAN single point (4 atoms, 3,380 k-points): 19 s on 4 vCPUs (Intel Xeon).", "Together these used 9.5 vCPU-minutes."]}}